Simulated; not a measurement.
{"formula": "La2RhAgZn4", "space_group": "Amm2", "property": "relaxed structure and formation energy", "method": {"name": "r²SCAN", "program": "dft", "known_error": "On alloys and other crystals with few anions or none in our tests, it missed measured formation enthalpies by 0.05 eV per atom and volumes by 1.5% on average. Its competing phases and elements may have used any of our builds. Put on one zero, their energies agreed within 0.13 meV per atom in nine of ten, but about one magnetic run in fifty ended in another state."}, "notes": ["A learned potential took the relaxation's first steps, and DFT finished it. No distortion of lower symmetry was looked for, except any that an order of spins or orbitals brings, so the crystal may be unstable against one.", "The hull is built from a list of measured and predicted phases of these elements, in the same method. Most of those were relaxed by a learned potential and then loosely by DFT, which in a few left the potential's cell as it was.", "In our tests the cohesive energies of 22 transition metals missed by 0.4 eV per atom on average, and a compound carries its elements' errors in proportion.", "The states at the Fermi level are averaged over about 0.1 eV.", "A label such as La1 counts that element's sites, in the structure's order.", "The formation energy is relative to double hcp La, fcc Rh, fcc Ag and hcp Zn.", "Our list of phases has no other structure of this formula, so none was compared."], "caution": "Some of these results are doubtful; see the notes after them.", "structure": {"cell": {"a": 7.185, "b": 4.481, "c": 9.965}, "sites": [["La", "2a", 0, 0, 0], ["La", "2b", 0.5, 0, 0.145], ["Rh", "2a", 0, 0, 0.2678], ["Ag", "2b", 0.5, 0, 0.8536], ["Zn", "4c", 0.1839, 0, 0.7066], ["Zn", "4c", 0.3033, 0, 0.4263]], "relaxed_in": "r²SCAN", "before_relaxation": {"source": "a calculated one from the Open Quantum Materials Database", "space_group": "Amm2", "cell": {"a": 7.265, "b": 4.475, "c": 10.036}, "sites": [["La", "2a", 0, 0, 0], ["La", "2b", 0.5, 0, 0.1453], ["Rh", "2a", 0, 0, 0.2714], ["Ag", "2b", 0.5, 0, 0.8543], ["Zn", "4c", 0.1855, 0, 0.7069], ["Zn", "4c", 0.3016, 0, 0.428]]}}, "values": {"formation_energy_eV_per_atom": -0.44, "energy_above_hull_meV_per_atom": 46, "cohesive_energy_eV_per_atom": 3.2, "band_gap_eV": 0.0, "states_at_fermi_level_per_eV_per_atom": 0.5, "unenhanced_sommerfeld_coefficient_mJ_per_K2_per_mol_of_atoms": 1.18, "density_g_per_cm3": 7.76, "volume_Å3_per_atom": 20.05, "magnetic_order": "none", "dimensions_of_bonding": 3, "is_polar": true, "nearest_neighbours_Å": {"Zn–Zn": 2.64, "La–Rh": 2.67, "Rh–Zn": 2.67, "Ag–Zn": 2.7, "La–Ag": 2.9}, "neighbours": {"La1": "3 Rh (1 at 2.67 and 2 at 3.22 Å), 10 Zn (6 at 3.21 and 4 at 3.32 Å), 2 La at 3.87 Å and 2 Ag at 3.88 Å", "La2": "3 Ag (1 at 2.90 and 2 at 3.06 Å), 10 Zn (2 at 3.14, 4 at 3.25 and 4 at 3.43 Å), 2 Rh at 3.80 Å and 2 La at 3.87 Å", "Rh": "3 La (1 at 2.67 and 2 at 3.22 Å) and 6 Zn (4 at 2.67 and 2 at 2.69 Å)", "Ag": "6 Zn (2 at 2.70 and 4 at 2.75 Å) and 3 La (1 at 2.90 and 2 at 3.06 Å)", "Zn1": "4 Zn (1 at 2.64, 1 at 2.92 and 2 at 3.25 Å), 2 Rh at 2.67 Å, 1 Ag at 2.70 Å and 5 La (1 at 3.21, 2 at 3.25 and 2 at 3.32 Å)", "Zn2": "1 Rh at 2.69 Å, 2 Ag at 2.75 Å, 4 Zn (1 at 2.83, 1 at 2.92 and 2 at 3.25 Å) and 5 La (1 at 3.14, 2 at 3.21 and 2 at 3.43 Å)"}, "lowest_mixture_of_other_formulas": [{"formula": "LaRhZn2", "space_group": "Pnma", "share_of_atoms": 0.5, "formation_energy_eV_per_atom": -0.626, "structure_is_from": "our own calculations"}, {"formula": "LaZn4", "space_group": "Cmcm", "share_of_atoms": 0.312, "formation_energy_eV_per_atom": -0.372, "structure_is_from": "the Materials Project"}, {"formula": "LaAg2", "space_group": "Imma", "share_of_atoms": 0.188, "formation_energy_eV_per_atom": -0.3, "structure_is_from": "the Materials Project"}], "energy_above_that_mixture_meV_per_atom": 46}, "notes_on_the_results": {"notes": ["In a separate calculation of its elastic constants at 0 K, a strain lowered the structure's energy, so it came out mechanically unstable. These values are for it undistorted.", "No lower state came from starting with parallel spins."]}, "run_times": {"relaxation_and_ground_state": ["The learned potential PET-MAD, first guess at the structure, which DFT may not use (8 atoms): 17 s on 4 vCPUs (Intel Xeon).", "r²SCAN single point, 5 runs (8 atoms): from 15 s (72 k-points, spin-polarised) to 29 s (576 k-points) on 4 vCPUs (AMD EPYC), summing to 1.9 min.", "r²SCAN relaxation (8 atoms, 240 k-points, 7 steps): 13 s on 16 vCPUs (AMD EPYC).", "r²SCAN single point with band energies (8 atoms, 288 k-points, bands at 244 k-points): 18 s on 16 vCPUs (AMD EPYC).", "Together these used 17 vCPU-minutes."]}}